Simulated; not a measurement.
{"material": "amorphous SiO₂/largely crystalline HfO₂ with an oxide layer of 75% La and 25% Ac", "family": "dipole layers between amorphous silica and largely crystalline hafnia", "design": {"dopant": "Ac", "codopant": "La", "share": 75}, "added_cations_1e14_per_cm2": {"Ac": 1.81, "La": 5.44}, "method": "Learned potentials made this structure. NEP89 quenched the two films, and PET-MAD relaxed them, and then, with every mass set to 25 u, melted the middle of the stack at 5000 K, held it at 3200 K for 4.5 ps, cooled it to 1400 K in 9 ps and then to 100 K, and relaxed it. r²SCAN at 500 eV (PAW, Γ point, dipole correction) then relaxed it for up to 12 steps, towards 0.12 eV/Å. Atoms tagged 0 stayed where the potentials put them, and those tagged 2 moved as one body. The undoped stacks' and crystalline oxides' values were calculated beforehand in the DFT code, with the same PAW files. A threshold shift is the vacuum step of a blank, which is the same stack with a layer of HfO₂, less this stack's.", "check_against_measurements": "This method missed its check: for six elements, differences between mean shifts were 0.32 V off, where 0.25 was allowed and predicting no change gives 0.44. That supports a large change's direction, and not its size. The other quantities are unchecked. No measured shift was compared for Ac.", "limits": "There is no silicon channel, gate metal or fixed charge, and the layer was put at the interface by hand. The potentials have no explicit long-range electrostatics. PET-MAD's energies favour large dipoles more than r²SCAN's do, so it probably exaggerates differences between layers. The slab's free faces can set its gap. The melt's height is fixed by an assumed volume for each oxide, which the added thickness mostly repeats.", "note": "This is one small glass. Its step scatters from glass to glass by 0.6 to 1.2 V, depending on the layer, so only the mean of many is a prediction. A state's shares are as the DFT code divides it among the atoms, and another division would give other shares.", "zero_of_the_shifts": "The blank only adds HfO₂ to HfO₂, which should shift nothing, yet its vacuum step lies 0.26 ± 0.05 V from that of the stack with no layer, for an unknown cause. So the zero of these shifts is unsure by about that much, and those from the blank were mostly more negative than the measured ones.", "threshold_shift_of_all_cells_V": {"mean": -0.598, "standard_error": 0.068, "cells": 128, "mean_from_the_stack_with_no_layer": -0.333}, "r2SCAN": {"vacuum_step_hafnia_less_silica_eV": 0.257, "slab_gap_eV": 3.97, "highest_filled_state_shares": {"O": 0.95, "Si": 0.0, "Hf": 0.05, "La": 0.0, "Ac": 0.0}, "lowest_empty_state_shares": {"O": 0.67, "Si": 0.26, "Hf": 0.01, "La": 0.05, "Ac": 0.0}, "threshold_shift_V": -1.225, "largest_force_left_eV_per_angstrom": 0.247, "dopants": {"Ac": {"effective_coordination_number": 5.59, "oxygen_bond_angstrom": 2.535, "share_of_its_oxygens_on_Si": 0.18, "share_of_its_oxygens_on_Hf": 0.73}, "La": {"effective_coordination_number": 5.71, "oxygen_bond_angstrom": 2.441, "share_of_its_oxygens_on_Si": 0.39, "share_of_its_oxygens_on_Hf": 0.52}}, "Si_O_Si_bridges": 44, "oxygens_on_one_Si": 8, "O_O_bonds": 0}, "structure_from_the_learned_potentials": {"cell_angstrom": [10.5, 10.5, 30.0], "elements": "O O O Si O O Si O O Si Si Si O O Si Si O Si O Si O Si Si Si O O Si O Si O O O Si Si O O Si O O Si O O Si O O O O O O O O O O Si O Si Si O O Si O O O O O O O O Si O O O O Hf Hf O O O O O O O O Hf Hf O O Hf O O O Hf O O O O Hf Hf O O O O Hf O Hf O O O Hf O Hf Hf O O O O O Hf Hf Hf O O O Hf Hf O O Hf O Hf O O O Hf O Hf O O O O Hf O Hf O La O O Ac Ac La O O O O O La O O La O La O O La", "tags": "01101111001111000100001000001101110101111011110100001100111001111000101021211221222121121211111111222211122221221211122112212211122222112112221111111111111111111111", "positions_angstrom": [[9.99, 1.163, 5.522], [5.327, 9.989, 12.883], [4.481, 1.906, 12.217], [6.334, 0.602, 7.312], [10.095, 8.129, 9.471], [7.781, 5.038, 12.813], [9.198, 4.565, 13.572], [0.31, 9.135, 11.593], [8.33, 4.993, 8.014], [7.31, 4.896, 9.278], [10.452, 1.564, 9.36], [4.197, 8.786, 9.888], [8.193, 9.448, 10.804], [0.346, 2.734, 10.443], [10.016, 8.405, 7.902], [2.273, 7.023, 7.132], [2.165, 5.665, 6.234], [7.572, 6.369, 11.882], [5.89, 4.426, 8.598], [10.462, 2.546, 6.311], [2.137, 4.033, 8.303], [7.879, 7.685, 6.088], [3.291, 5.152, 12.4], [8.198, 4.75, 6.398], [9.816, 9.944, 7.402], [5.176, 10.099, 6.76], [4.969, 8.501, 6.982], [7.59, 0.715, 6.293], [8.983, 1.563, 14.74], [7.02, 6.086, 10.365], [8.616, 7.689, 7.526], [2.797, 4.155, 13.512], [10.007, 4.126, 10.655], [9.497, 8.494, 10.918], [2.608, 6.528, 8.657], [8.421, 4.035, 10.244], [9.007, 10.452, 6.076], [3.42, 6.743, 12.927], [2.65, 4.969, 10.898], [7.66, 0.328, 10.113], [2.364, 0.088, 11.939], [3.49, 7.952, 6.537], [4.9, 6.833, 12.222], [8.945, 7.213, 11.781], [8.944, 1.223, 9.784], [4.666, 10.278, 10.3], [8.546, 9.016, 5.325], [10.178, 4.289, 12.284], [6.987, 0.029, 8.677], [0.841, 7.789, 7.181], [8.214, 6.169, 5.555], [1.482, 3.083, 5.95], [4.72, 7.683, 10.92], [5.156, 0.528, 11.677], [6.249, 7.796, 6.244], [5.566, 3.624, 7.199], [1.962, 5.216, 9.432], [6.419, 7.202, 12.749], [0.952, 0.343, 9.644], [2.477, 4.132, 6.718], [10.492, 2.224, 7.894], [10.476, 1.172, 14.266], [6.673, 1.072, 11.154], [2.564, 8.852, 9.921], [4.958, 5.148, 12.123], [5.664, 2.043, 7.512], [4.088, 3.887, 6.571], [4.992, 8.235, 8.57], [1.584, 9.836, 10.792], [6.736, 4.058, 6.151], [0.356, 5.255, 9.828], [9.41, 3.754, 5.968], [3.559, 0.466, 22.661], [8.65, 0.351, 20.628], [2.146, 5.722, 23.146], [1.4, 8.057, 15.873], [7.521, 3.992, 18.589], [8.767, 2.224, 24.626], [8.769, 9.22, 24.627], [7.665, 5.782, 20.972], [1.031, 0.473, 22.861], [6.282, 3.974, 22.861], [0.709, 9.224, 24.673], [2.836, 7.237, 16.978], [10.063, 0.472, 24.253], [1.32, 2.203, 17.348], [4.748, 9.22, 19.85], [2.147, 9.222, 23.146], [5.672, 3.396, 15.754], [8.768, 5.724, 24.628], [9.873, 8.967, 20.588], [8.428, 4.028, 20.329], [8.659, 8.917, 15.638], [7.593, 0.975, 14.112], [9.71, 6.48, 19.201], [1.972, 7.632, 18.975], [3.68, 7.304, 20.427], [8.486, 10.038, 17.296], [8.81, 7.467, 22.669], [3.517, 9.22, 24.619], [8.811, 0.468, 22.67], [0.709, 2.223, 24.674], [0.986, 9.425, 19.559], [2.401, 9.2, 21.059], [1.008, 5.592, 19.348], [6.283, 0.475, 22.861], [3.558, 3.97, 22.663], [1.03, 3.972, 22.858], [4.811, 7.472, 24.248], [2.11, 5.997, 20.976], [7.399, 9.224, 23.154], [2.145, 2.224, 23.146], [7.61, 8.298, 18.527], [5.957, 2.223, 24.674], [4.697, 5.598, 20.632], [6.398, 10.307, 16.828], [7.817, 2.239, 21.017], [4.81, 0.472, 24.247], [10.063, 3.972, 24.252], [1.227, 2.267, 19.299], [2.515, 2.175, 20.975], [1.032, 7.472, 22.86], [6.284, 7.474, 22.863], [4.019, 3.762, 20.298], [4.811, 3.972, 24.247], [5.957, 5.722, 24.675], [10.354, 3.837, 19.784], [5.495, 8.771, 17.86], [2.398, 0.402, 19.021], [7.397, 2.224, 23.153], [3.516, 2.221, 24.617], [3.518, 5.724, 24.618], [0.71, 5.721, 24.673], [10.063, 7.472, 24.252], [10.498, 0.844, 20.008], [8.384, 7.604, 20.327], [3.56, 7.468, 22.662], [4.99, 1.894, 20.092], [7.423, 9.272, 21.075], [8.808, 3.971, 22.67], [7.398, 5.723, 23.155], [5.957, 9.225, 24.674], [3.771, 0.372, 20.559], [2.852, 1.734, 14.995], [6.275, 2.117, 17.895], [4.654, 3.787, 18.302], [9.699, 5.616, 14.617], [9.897, 7.021, 16.476], [1.638, 0.075, 16.108], [1.937, 2.022, 12.919], [3.838, 5.792, 16.096], [10.405, 9.488, 17.809], [2.352, 4.009, 19.186], [4.474, 7.021, 18.46], [6.084, 7.606, 16.31], [2.903, 3.695, 16.315], [3.711, 9.129, 16.92], [8.878, 1.305, 16.357], [5.898, 5.462, 17.203], [1.364, 5.676, 17.35], [6.598, 9.234, 14.568], [7.849, 0.658, 18.866], [8.721, 3.184, 14.3], [6.096, 2.911, 13.635]]}, "structure_after_r2SCAN": {"cell_angstrom": [10.5, 10.5, 30.0], "elements": "O O O Si O O Si O O Si Si Si O O Si Si O Si O Si O Si Si Si O O Si O Si O O O Si Si O O Si O O Si O O Si O O O O O O O O O O Si O Si Si O O Si O O O O O O O O Si O O O O Hf Hf O O O O O O O O Hf Hf O O Hf O O O Hf O O O O Hf Hf O O O O Hf O Hf O O O Hf O Hf Hf O O O O O Hf Hf Hf O O O Hf Hf O O Hf O Hf O O O Hf O Hf O O O O Hf O Hf O La O O Ac Ac La O O O O O La O O La O La O O La", "tags": "01101111001111000100001000001101110101111011110100001100111001111000101021211221222121121211111111222211122221221211122112212211122222112112221111111111111111111111", "positions_angstrom": [[9.99, 1.163, 5.522], [5.461, 10.617, 12.777], [4.426, 2.242, 11.59], [6.334, 0.602, 7.312], [10.076, 8.227, 9.478], [7.732, 5.099, 12.657], [9.188, 4.798, 13.406], [0.331, 9.205, 11.606], [8.33, 4.993, 8.014], [7.31, 4.896, 9.278], [10.53, 1.63, 9.387], [4.22, 8.904, 9.858], [8.196, 9.577, 10.871], [0.345, 2.866, 10.417], [10.016, 8.405, 7.902], [2.273, 7.023, 7.132], [2.165, 5.665, 6.234], [7.523, 6.456, 11.811], [5.89, 4.426, 8.598], [10.462, 2.546, 6.311], [2.137, 4.033, 8.303], [7.879, 7.685, 6.088], [3.144, 5.462, 12.355], [8.198, 4.75, 6.398], [9.816, 9.944, 7.402], [5.176, 10.099, 6.76], [4.969, 8.501, 6.982], [7.59, 0.715, 6.293], [9.425, 1.811, 14.324], [7.018, 6.151, 10.281], [8.616, 7.689, 7.526], [2.544, 4.574, 13.499], [9.981, 4.255, 10.57], [9.502, 8.602, 10.932], [2.608, 6.528, 8.657], [8.4, 4.033, 10.215], [9.007, 10.452, 6.076], [3.313, 7.074, 12.721], [2.503, 5.035, 10.886], [7.711, 0.416, 10.064], [2.466, 0.116, 12.058], [3.49, 7.952, 6.537], [4.869, 7.011, 12.188], [8.892, 7.328, 11.748], [9.035, 1.22, 9.731], [4.643, 10.443, 10.1], [8.546, 9.016, 5.325], [10.211, 4.643, 12.124], [6.987, 0.029, 8.677], [0.841, 7.789, 7.181], [8.214, 6.169, 5.555], [1.482, 3.083, 5.95], [4.905, 8.008, 10.974], [5.151, 0.83, 11.37], [6.249, 7.796, 6.244], [5.566, 3.624, 7.199], [1.904, 5.243, 9.39], [6.408, 7.279, 12.718], [1.09, 0.484, 9.755], [2.477, 4.132, 6.718], [10.492, 2.224, 7.894], [10.932, 1.556, 13.798], [6.695, 1.317, 10.904], [2.591, 8.899, 9.981], [4.796, 5.363, 12.047], [5.664, 2.043, 7.512], [4.088, 3.887, 6.571], [4.992, 8.235, 8.57], [1.656, 9.908, 10.903], [6.736, 4.058, 6.151], [0.28, 5.329, 9.625], [9.41, 3.754, 5.968], [4.181, 0.826, 22.102], [9.313, 0.69, 20.087], [2.769, 6.083, 22.587], [2.078, 8.361, 15.303], [8.247, 4.354, 18.037], [9.39, 2.584, 24.066], [9.391, 9.58, 24.068], [8.305, 6.132, 20.431], [1.654, 0.833, 22.302], [6.905, 4.334, 22.302], [1.332, 9.584, 24.114], [3.494, 7.546, 16.42], [10.685, 0.832, 23.694], [1.96, 2.464, 16.753], [5.365, 9.571, 19.313], [2.77, 9.582, 22.587], [6.132, 3.586, 15.457], [9.39, 6.084, 24.069], [10.522, 9.315, 20.0], [9.122, 4.404, 19.78], [9.234, 9.257, 15.098], [8.137, 1.088, 13.628], [10.371, 6.784, 18.693], [2.621, 7.96, 18.424], [4.31, 7.663, 19.875], [9.098, 10.32, 16.78], [9.433, 7.827, 22.109], [4.14, 9.58, 24.06], [9.433, 0.828, 22.111], [1.331, 2.584, 24.115], [1.63, 9.758, 18.953], [3.007, 9.566, 20.5], [1.666, 5.894, 18.789], [6.906, 0.835, 22.301], [4.18, 4.33, 22.104], [1.652, 4.333, 22.299], [5.433, 7.833, 23.688], [2.749, 6.295, 20.417], [8.021, 9.584, 22.594], [2.768, 2.584, 22.586], [8.26, 8.571, 17.972], [6.579, 2.583, 24.115], [5.319, 5.995, 20.158], [6.974, 10.626, 16.292], [8.478, 2.606, 20.422], [5.432, 0.832, 23.687], [10.685, 4.332, 23.693], [1.866, 2.577, 18.704], [3.104, 2.52, 20.42], [1.655, 7.832, 22.301], [6.906, 7.834, 22.303], [4.624, 4.162, 19.79], [5.433, 4.332, 23.688], [6.58, 6.082, 24.116], [11.035, 4.152, 19.236], [6.126, 9.098, 17.359], [3.05, 0.734, 18.45], [8.02, 2.584, 22.593], [4.138, 2.581, 24.057], [4.14, 6.084, 24.058], [1.333, 6.082, 24.113], [10.685, 7.832, 23.693], [11.12, 1.17, 19.375], [9.032, 7.941, 19.792], [4.182, 7.828, 22.102], [5.586, 2.267, 19.613], [8.074, 9.608, 20.526], [9.43, 4.331, 22.111], [8.02, 6.084, 22.595], [6.58, 9.585, 24.115], [4.374, 0.729, 20.016], [3.7, 2.164, 14.37], [6.95, 2.468, 17.544], [5.4, 4.253, 17.914], [9.496, 5.934, 14.44], [10.519, 7.38, 16.003], [2.397, 0.327, 15.448], [2.24, 2.396, 12.471], [4.505, 6.137, 15.477], [11.064, 9.811, 17.194], [3.012, 4.31, 18.552], [5.123, 7.338, 17.912], [6.721, 7.943, 15.797], [3.518, 4.039, 15.896], [4.361, 9.443, 16.361], [9.369, 1.608, 15.936], [6.603, 5.776, 16.602], [2.024, 6.011, 16.798], [7.158, 9.452, 14.084], [8.41, 0.855, 18.378], [8.956, 3.377, 14.084], [6.121, 2.614, 13.509]]}, "run_times": ["melt and quench of 2 cells with the learned potential PET-MAD, 64 runs (164 atoms): 1,995 to 6,386 s each on 4 vCPUs (AMD EPYC, Intel Xeon).", "r²SCAN relaxation, 128 runs (164 atoms): 280 to 3,078 s each on 16 vCPUs (AMD EPYC, Intel Xeon).", "HSE06 single point, 4 runs (164 atoms): 790 to 1,304 s each on 16 vCPUs (AMD EPYC, Intel Xeon)."]}